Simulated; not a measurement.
{"formula": "OsSe2Br12", "space_group": "C2/m", "property": "band gap and magnetic moments under pressure", "method": {"name": "r²SCAN+rVV10, from cells of slightly less and more volume with the shape and atoms relaxed, at 0 K", "program": "dft", "known_error": "In our tests of r²SCAN on nine mostly stiff crystals without moments, the gap's dE/d ln V was on average 1.0 eV from the measured one and its dE/dP 7 meV per GPa, though a soft crystal's error per GPa can be many times that, and those tests say nothing of a magnet's slopes."}, "notes": ["Its molecules, chains or layers are only weakly bound to one another, so the modulus, and any slope per GPa, is rough.", "The slopes leave out spin–orbit coupling, which can change them.", "The remaining notes are on the crystal's structure and ground state.", "Without a U, the gap in r²SCAN+rVV10 of a compound with moments on an open d shell can be several times too narrow.", "The magnetic orders were compared without spin–orbit coupling, which is strong on Os, and can change which is lowest.", "r²SCAN+rVV10 can choose the wrong magnetic order, or give one to a crystal that really has none."], "caution": "Some of these results are doubtful; see the notes after them.", "values": {"gap_slope_with_pressure_meV_per_GPa": -28.0, "gap_slope_with_log_volume_eV": 0.34, "least_direct_gap_slope_with_log_volume_eV": 0.44, "log_moment_slope_with_log_volume": 0.18, "hydrostatic_bulk_modulus_GPa": 12.3}, "structure": {"cell": {"a": 14.012, "b": 11.118, "c": 6.427, "beta": 114.08}, "sites": [["Os", "2a", 0, 0, 0], ["Se", "4i", 0.2837, 0, 0.2804], ["Br", "4i", 0.1213, 0, 0.8074], ["Br", "4i", 0.3597, 0, 0.6851], ["Br", "8j", 0.1095, 0.1572, 0.2643], ["Br", "8j", 0.1246, 0.3373, 0.7915]], "relaxed_in": "r²SCAN+rVV10", "starting_structure": "a calculated one from the Materials Project"}, "ground_state": {"method": "r²SCAN+rVV10", "program": "dft", "energy_above_hull_meV_per_atom": 2, "band_gap_eV": 0.44, "band_gap_with_spin_orbit_eV": 0.44, "magnetic_order": "antiferromagnetic"}, "notes_on_the_results": {"notes": ["With 2% less and more volume (steps of 0.02 in ln V), and the shape and atoms relaxed, in the same magnetic order, the pressure changes by +0.27 and −0.22 GPa, which is a bulk modulus of 12.3 GPa. Each 1% of volume changes a by 0.20%, b by 0.31% and c by 0.37%, and the angles too.", "The r²SCAN+rVV10 gap changes by −7 meV when squeezed and by +7 meV when stretched, so dE/d ln V is 0.34 eV and dE/dP is −28.0 meV per GPa.", "The least direct gap changes by −9 meV when squeezed and by +9 meV when stretched, so its dE/d ln V is 0.44 eV and its dE/dP is −36.1 meV per GPa.", "The integral of the spin density's size, which is 0.15 μB per atom, changes by −0.38% when squeezed and by +0.36% when stretched, so d ln m/d ln V is 0.18.", "A slope of under 1 eV in the volume is within the method's error, so even its sign is unsure."]}, "run_times": {"this_property": ["r²SCAN+rVV10 relaxation in a fixed cell, 9 runs (30 atoms, 48 k-points, spin-polarised): from 32 s (3 steps) to 2.3 min (5 steps) on 16 vCPUs, summing to 10 min.", "r²SCAN+rVV10 single point with band energies, 3 runs (30 atoms, 48 k-points, bands at 42 k-points, spin-polarised): 38 to 70 s each on 16 vCPUs (AMD EPYC), summing to 2.9 min.", "Together these used 3.4 vCPU-hours."]}}